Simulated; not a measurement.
{"formula": "Ge5As2Te8", "space_group": "P-3m1", "property": "shifts of the vibrations at Γ with pressure", "method": {"name": "harmonic modes at Γ, from force constants by displacements in r²SCAN+rVV10, in cells with 2% less and more volume, with the shape and atoms relaxed", "program": "The DFT code, with our own scripts for the modes and their slopes", "known_error": "In our only test on a metal, Sb, the slope was nearly twice the measured one, while in 14 insulators without moments, half of 62 measured slopes, all under 10 cm⁻¹ per GPa, were met within 0.4."}, "notes": ["A Grüneisen parameter is −d ln ν/d ln V, and a slope is that times the frequency over the bulk modulus, both at zero pressure and 0 K.", "A line whose frequency is imaginary or zero is given no shift.", "Under 50 cm⁻¹ neither a Grüneisen parameter nor a slope counts as a value, since a small error in the forces can change them much.", "In our tests, two codes' Grüneisen parameters differed by up to 0.15 for lines above 170 cm⁻¹, and mostly by up to 0.4 for those from 90 to 150, and none under 90 was compared. For a line near 90 cm⁻¹ that pressure softens fast, they were −5.9 and −4.4.", "A negative frequency is an imaginary one.", "The k-points can move a metal's low modes far: in our tests a denser mesh raised one by half in one metal, and made a large imaginary one real in another.", "The values leave out spin–orbit coupling."], "caution": "Some of these results are doubtful; see the notes after them.", "structure": {"cell": {"a": 4.149, "c": 27.005}, "sites": [["Ge", "1a", 0, 0, 0], ["Ge", "2d", "1/3", "2/3", 0.1286], ["Ge", "2d", "1/3", "2/3", 0.7424], ["As", "2c", 0, 0, 0.3884], ["Te", "2c", 0, 0, 0.1922], ["Te", "2d", "1/3", "2/3", 0.3201], ["Te", "2d", "1/3", "2/3", 0.5552], ["Te", "2d", "1/3", "2/3", 0.9359]], "relaxed_in": "r²SCAN+rVV10", "starting_structure": "a calculated one from the Materials Project"}, "values": {"highest_mode_slope_cm-1_per_GPa": null, "highest_mode_gruneisen_parameter": null, "least_gruneisen_parameter_of_modes_from_50_cm-1": null, "modes": [{"frequency_cm-1": -90, "symmetry": "Eu", "allowed_in": "infrared", "gruneisen_parameter": null, "slope_cm-1_per_GPa": null, "kinetic_energy_and_motion": "Ge 46%, Te 34%, As 20%; stretches Ge–Te"}, {"frequency_cm-1": -20, "symmetry": "Eg", "allowed_in": "Raman", "gruneisen_parameter": null, "slope_cm-1_per_GPa": null, "kinetic_energy_and_motion": "As 45%, Ge 42%"}, {"frequency_cm-1": 29, "symmetry": "Eu", "allowed_in": "infrared", "gruneisen_parameter": null, "slope_cm-1_per_GPa": null, "kinetic_energy_and_motion": "Te 37%, Ge 36%, As 27%"}, {"frequency_cm-1": 32, "symmetry": "A1g", "allowed_in": "Raman", "gruneisen_parameter": null, "slope_cm-1_per_GPa": null, "kinetic_energy_and_motion": "Te 68%, Ge 16%, As 16%"}, {"frequency_cm-1": 44, "symmetry": "A2u", "allowed_in": "infrared", "gruneisen_parameter": null, "slope_cm-1_per_GPa": null, "kinetic_energy_and_motion": "Te 75%, As 20%"}, {"frequency_cm-1": 50, "symmetry": "Eg", "allowed_in": "Raman", "gruneisen_parameter": null, "slope_cm-1_per_GPa": null, "kinetic_energy_and_motion": "Te 84%"}, {"frequency_cm-1": 51, "symmetry": "Eg", "allowed_in": "Raman", "gruneisen_parameter": null, "slope_cm-1_per_GPa": null, "kinetic_energy_and_motion": "Te 50%, Ge 45%"}, {"frequency_cm-1": 59, "symmetry": "A2u", "allowed_in": "infrared", "gruneisen_parameter": null, "slope_cm-1_per_GPa": null, "kinetic_energy_and_motion": "Ge 61%, Te 38%; stretches Ge–Te"}, {"frequency_cm-1": 67, "symmetry": "Eu", "allowed_in": "infrared", "gruneisen_parameter": null, "slope_cm-1_per_GPa": null, "kinetic_energy_and_motion": "Te 47%, Ge 46%"}, {"frequency_cm-1": 70, "symmetry": "A1g", "allowed_in": "Raman", "gruneisen_parameter": null, "slope_cm-1_per_GPa": null, "kinetic_energy_and_motion": "Te 72%, Ge 18%"}, {"frequency_cm-1": 83, "symmetry": "Eg", "allowed_in": "Raman", "gruneisen_parameter": null, "slope_cm-1_per_GPa": null, "kinetic_energy_and_motion": "Ge 48%, Te 48%"}, {"frequency_cm-1": 83, "symmetry": "Eu", "allowed_in": "infrared", "gruneisen_parameter": null, "slope_cm-1_per_GPa": null, "kinetic_energy_and_motion": "Te 63%, As 19%, Ge 17%; stretches Ge–Te and As–Te"}, {"frequency_cm-1": 89, "symmetry": "A2u", "allowed_in": "infrared", "gruneisen_parameter": null, "slope_cm-1_per_GPa": null, "kinetic_energy_and_motion": "Te 70%, Ge 29%"}, {"frequency_cm-1": 96, "symmetry": "Eu", "allowed_in": "infrared", "gruneisen_parameter": null, "slope_cm-1_per_GPa": null, "kinetic_energy_and_motion": "Ge 52%, Te 47%"}, {"frequency_cm-1": 104, "symmetry": "A1g", "allowed_in": "Raman", "gruneisen_parameter": null, "slope_cm-1_per_GPa": null, "kinetic_energy_and_motion": "Te 84%"}, {"frequency_cm-1": 110, "symmetry": "Eg", "allowed_in": "Raman", "gruneisen_parameter": null, "slope_cm-1_per_GPa": null, "kinetic_energy_and_motion": "Te 99%"}, {"frequency_cm-1": 112, "symmetry": "Eg", "allowed_in": "Raman", "gruneisen_parameter": null, "slope_cm-1_per_GPa": null, "kinetic_energy_and_motion": "Te 56%, Ge 25%, As 18%; stretches Ge–Te"}, {"frequency_cm-1": 117, "symmetry": "A2u", "allowed_in": "infrared", "gruneisen_parameter": null, "slope_cm-1_per_GPa": null, "kinetic_energy_and_motion": "Te 91%"}, {"frequency_cm-1": 117, "symmetry": "Eu", "allowed_in": "infrared", "gruneisen_parameter": null, "slope_cm-1_per_GPa": null, "kinetic_energy_and_motion": "Te 56%, Ge 43%; stretches Ge–Te"}, {"frequency_cm-1": 120, "symmetry": "Eu", "allowed_in": "infrared", "gruneisen_parameter": null, "slope_cm-1_per_GPa": null, "kinetic_energy_and_motion": "Te 48%, Ge 37%, As 15%; stretches Ge–Te"}, {"frequency_cm-1": 122, "symmetry": "Eg", "allowed_in": "Raman", "gruneisen_parameter": null, "slope_cm-1_per_GPa": null, "kinetic_energy_and_motion": "Te 49%, Ge 36%; stretches Ge–Te"}, {"frequency_cm-1": 122, "symmetry": "A1g", "allowed_in": "Raman", "gruneisen_parameter": null, "slope_cm-1_per_GPa": null, "kinetic_energy_and_motion": "Te 100%"}, {"frequency_cm-1": 151, "symmetry": "A1g", "allowed_in": "Raman", "gruneisen_parameter": null, "slope_cm-1_per_GPa": null, "kinetic_energy_and_motion": "Ge 66%, Te 32%; stretches Ge–Te"}, {"frequency_cm-1": 161, "symmetry": "A2u", "allowed_in": "infrared", "gruneisen_parameter": null, "slope_cm-1_per_GPa": null, "kinetic_energy_and_motion": "Ge 72%, Te 27%; stretches Ge–Te"}, {"frequency_cm-1": 167, "symmetry": "A1g", "allowed_in": "Raman", "gruneisen_parameter": null, "slope_cm-1_per_GPa": null, "kinetic_energy_and_motion": "Ge 81%, Te 19%; stretches Ge–Te"}, {"frequency_cm-1": 169, "symmetry": "A2u", "allowed_in": "infrared", "gruneisen_parameter": null, "slope_cm-1_per_GPa": null, "kinetic_energy_and_motion": "Ge 92%; stretches Ge–Te"}, {"frequency_cm-1": 187, "symmetry": "A2u", "allowed_in": "infrared", "gruneisen_parameter": null, "slope_cm-1_per_GPa": null, "kinetic_energy_and_motion": "As 66%, Te 26%; stretches As–Te"}, {"frequency_cm-1": 188, "symmetry": "A1g", "allowed_in": "Raman", "gruneisen_parameter": null, "slope_cm-1_per_GPa": null, "kinetic_energy_and_motion": "As 71%, Te 25%; stretches As–Te"}], "bulk_modulus_GPa": 42, "percent_change_of_axes_for_1_percent_of_volume": {"a": 0.22, "c": 0.56}}, "ground_state": {"method": "r²SCAN+rVV10", "program": "dft", "energy_above_hull_meV_per_atom": 37, "magnetic_order": "none"}, "notes_on_the_results": {"notes": ["If it's really a metal, free electrons largely hide the infrared lines.", "An imaginary frequency means that in r²SCAN+rVV10 the crystal would distort along that vibration. Moving the atoms along the vibration at 90i cm⁻¹ would lower the space group to Cm or C2, or further, depending on how its components are combined.", "No shift counts as a value, since the structure is unstable as calculated.", "Its harmonic spectrum, by frozen waves, has a mode of 90i cm⁻¹ at Γ, so the crystal may distort at 0 K, and all of this is for the undistorted structure.", "The remaining notes are on the crystal's structure and ground state.", "Learned potentials relaxed some other structures of this formula and put them higher, and DFT didn't calculate them, so one may still be lower.", "The ground state's bands, in r²SCAN+rVV10, touch or overlap only slightly, and that functional can close a real gap."]}, "run_times": {"this_property": ["r²SCAN+rVV10 relaxation in a fixed cell, 7 runs (15 atoms, 144 k-points): from 13 s (4 steps) to 23 s (5 steps) on 16 vCPUs (AMD EPYC), summing to 1.9 min.", "r²SCAN+rVV10 finite-difference Γ-point phonons with their ground state, 3 runs (15 atoms, 288 k-points): 15 to 22 min each on 16 vCPUs (AMD EPYC), summing to 55 min.", "Together these used 15 vCPU-hours."]}}